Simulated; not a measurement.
{"formula": "C14H14N8NiO2", "space_group": "P2_1/c", "property": "relaxed structure and formation energy", "method": {"name": "r²SCAN+rVV10", "program": "dft", "known_error": "On molecular and organic crystals with hydrogen in our tests, none with a Hubbard U, it put 14 formation energies 0.1 eV per atom below their measured enthalpies, and made volumes 5% too small, on average. Its competing phases and elements may have used any of our builds. Put on one zero, their energies agreed within 0.13 meV per atom in nine of ten, but about one magnetic run in fifty ended in another state."}, "notes": ["The hull is built from a list of measured and predicted phases of these elements, in the same method. Most of those were relaxed by a learned potential and then loosely by DFT, which in a few left the potential's cell as it was.", "In our tests the cohesive energies of 22 transition metals missed by 0.4 eV per atom on average, and a compound carries its elements' errors in proportion.", "The formation energy leaves out zero-point energy, which matters with so much hydrogen.", "An organic compound can lie far above the hull and still keep, since its bonds change only over high barriers.", "The groups are judged by their atoms' distances, and leave out bonds to metals.", "A label such as C1 counts that element's sites, in the structure's order.", "The formation energy is relative to ferromagnetic fcc Ni, graphite, O₂ molecules, N₂ molecules and H₂ molecules.", "Our list of phases has no other structure of this formula, so none was compared.", "r²SCAN makes azides too stable beside N₂. In our tests without dispersion, 11 metal azides all came out below their measured formation enthalpies (Gray and Waddington, 1956, Proc. R. Soc. Lond. A 235, 106), by 0.5 to 1.1 eV for each N₃ group. So an azide can seem stable though the real one would release energy by giving off N₂.", "Without a U, the gap in r²SCAN+rVV10 of a compound with moments on an open d shell can be several times too narrow.", "r²SCAN+rVV10 can choose the wrong magnetic order, or give one to a crystal that really has none."], "caution": "Some of these results are doubtful; see the notes after them.", "structure": {"cell": {"a": 11.571, "b": 8.268, "c": 7.712, "beta": 93.9}, "sites": [["Ni", "2a", 0, 0, 0], ["C", "4e", 0.1226, 0.181, 0.5219], ["C", "4e", 0.203, 0.0642, 0.4844], ["C", "4e", 0.2409, 0.115, 0.9366], ["C", "4e", 0.3059, 0.1113, 0.4163], ["C", "4e", 0.326, 0.2234, 0.8957], ["C", "4e", 0.3715, 0.685, 0.904], ["C", "4e", 0.3921, 0.5108, 0.8628], ["O", "4e", 0.4752, 0.0322, 0.2851], ["N", "4e", 0.0507, 0.5985, 0.2729], ["N", "4e", 0.079, 0.7213, 0.2133], ["N", "4e", 0.1099, 0.6606, 0.6444], ["N", "4e", 0.1391, 0.1614, 0.9947], ["H", "4e", 0.0417, 0.1461, 0.5736], ["H", "4e", 0.1832, 0.5618, 1.0047], ["H", "4e", 0.2522, -0.014, 0.9211], ["H", "4e", 0.291, 0.7235, 0.833], ["H", "4e", 0.3599, 0.7011, 0.0423], ["H", "4e", 0.4055, 0.1796, 0.8457], ["H", "4e", 0.4431, 0.7412, 0.3651]], "relaxed_in": "r²SCAN+rVV10", "before_relaxation": {"source": "a measured one from the Crystallography Open Database", "space_group": "P2_1/c", "cell": {"a": 11.833, "b": 8.266, "c": 8.085, "beta": 91.93}, "sites": [["Ni", "2a", 0, 0, 0], ["C", "4e", 0.1216, 0.178, 0.5144], ["C", "4e", 0.2011, 0.0622, 0.478], ["C", "4e", 0.236, 0.12, 0.9261], ["C", "4e", 0.3011, 0.1079, 0.4108], ["C", "4e", 0.3196, 0.2277, 0.8884], ["C", "4e", 0.3694, 0.6876, 0.8982], ["C", "4e", 0.3879, 0.5138, 0.8596], ["O", "4e", 0.4708, 0.0305, 0.2887], ["N", "4e", 0.0544, 0.6066, 0.2822], ["N", "4e", 0.0784, 0.7266, 0.2156], ["N", "4e", 0.1056, 0.6582, 0.6405], ["N", "4e", 0.1366, 0.1642, 0.9869], ["H", "4e", 0.0544, 0.1446, 0.5602], ["H", "4e", 0.1868, 0.5464, 0.9989], ["H", "4e", 0.2491, 0.0105, 0.9085], ["H", "4e", 0.2998, 0.7231, 0.8457], ["H", "4e", 0.3656, 0.7012, 0.0157], ["H", "4e", 0.3878, 0.1911, 0.8484], ["H", "4e", 0.4309, 0.7496, 0.3579]]}}, "values": {"formation_energy_eV_per_atom": -0.035, "energy_above_hull_meV_per_atom": 283, "cohesive_energy_eV_per_atom": 4.9, "band_gap_eV": 1.85, "gap_is_direct": true, "least_direct_gap_eV": 1.85, "density_g_per_cm3": 1.74, "volume_Å3_per_atom": 9.44, "magnetic_order": "ferromagnetic", "kind_of_order_is_decided_in_this_method": false, "net_moment_μB_per_formula_unit": 2.0, "covalent_groups_of_non_metals_per_formula_unit": {"C7H7NO": 2, "N3": 2}, "dimensions_of_bonding": 2, "is_polar": false, "nearest_neighbours_Å": {"C–H": 1.08, "N–N": 1.17, "C–O": 1.22, "C–N": 1.34, "C–C": 1.38, "Ni–N": 2.05}, "neighbours": {"Ni": "6 N (2 at 2.05, 2 at 2.09 and 2 at 2.10 Å) [NiN₆ octahedron]", "C1 and C3": "1 H at 1.08 Å, 1 N at 1.34 Å and 1 C at 1.38 to 1.39 Å (N–C–C 123°)", "C2 and C5": "1 H at 1.08 Å and 2 C at 1.38 to 1.40 Å (C–C–C 119°)", "C4": "3 C (1 at 1.39, 1 at 1.40 and 1 at 1.50 Å)", "C6": "3 H at 1.09 Å and 1 C at 1.50 Å", "C7": "1 O at 1.22 Å and 2 C at 1.50 Å", "O": "1 C at 1.22 Å", "N1 and N3": "1 N at 1.17 to 1.18 Å and 1 Ni at 2.05 to 2.10 Å (N–N–Ni 125 to 142°)", "N2": "2 N at 1.17 and 1.18 Å (176° apart)", "N4": "2 C at 1.34 Å (118° apart) and 1 Ni at 2.09 Å", "H1, H2, H3, H4, H5, H6 and H7": "1 C at 1.08 to 1.09 Å"}, "lowest_mixture_of_other_formulas": [{"formula": "C3H6N6", "space_group": "P2_1/c", "share_of_atoms": 0.321, "formation_energy_eV_per_atom": -0.23}, {"formula": "NH4CH2O2N", "space_group": "Ibam", "share_of_atoms": 0.282, "formation_energy_eV_per_atom": -0.731, "structure_is_from": "the Materials Project"}, {"formula": "C", "share_of_atoms": 0.269}, {"formula": "NH3", "space_group": "P2_13", "share_of_atoms": 0.103, "formation_energy_eV_per_atom": -0.365, "structure_is_from": "the Materials Project"}, {"formula": "Ni", "share_of_atoms": 0.026}], "energy_above_that_mixture_meV_per_atom": 283}, "measured": ["Measured at an unlisted temperature: a = 11.833 Å, b = 8.266 Å, c = 8.085 Å and β = 91.93° (Inorganic Chemistry, 2009; COD 4302820). The relaxed volume is 6.9% smaller. In the measured cell, the relaxed fractional coordinates put every atom but H within 0.11 Å of its measured place, and every H within 0.24 Å. A measured place of H is often rough, above all where it was found with X-rays, which hardly see H and put it too near the atom that it is bonded to."], "notes_on_the_results": {"notes": ["DFT reaches this structure both by itself and after a learned potential has taken the relaxation's first steps. No distortion of lower symmetry was looked for, except any that an order of spins or orbitals brings, so the crystal may be unstable against one.", "Its volume ends 7% smaller than in the measured structure from which it began. The calculation leaves out thermal and zero-point expansion.", "The strongest bonds, judged by their lengths, form layers, and the shortest contact between those is O–H at 2.32 Å. Between atoms other than H it is C–O at 3.03 Å.", "The magnetic order is undecided, since the lowest states are too close to rank with confidence.", "The band gap is direct, at Γ. Both edges of the gap belong to the majority spin."]}, "run_times": {"relaxation_and_ground_state": ["The learned potential PET-OMat, first guess at the structure, which DFT may not use (78 atoms): 35 s on 4 vCPUs (AMD EPYC).", "r²SCAN+rVV10 single point, 12 runs: from 8 s (78 atoms, 12 k-points, light settings) to 24 s (156 atoms, 9 k-points, spin-polarised, light settings) on 16 vCPUs, summing to 3.0 min.", "r²SCAN+rVV10 relaxation, 6 runs (spin-polarised): from 19 s (78 atoms, 18 k-points, 2 steps) to 79 s (78 atoms, 12 k-points, 17 steps) on 16 vCPUs (AMD EPYC), summing to 4.8 min.", "r²SCAN+rVV10 single point with band energies, 2 runs (78 atoms, 60 k-points, spin-polarised): 36 s (bands at 5 k-points) and 58 s (bands at 55 k-points) on 16 vCPUs (AMD EPYC).", "Together these used 2.5 vCPU-hours."]}}